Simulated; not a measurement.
{"formula": "RbYbI3", "space_group": "Pnma", "property": "electric field gradients and quadrupole couplings", "method": {"name": "r²SCAN+rVV10", "program": "dft", "known_error": "In our tests on 74 crystals, 83 quadrupole couplings of various elements lay typically 10% from the measured ones, and within 25% four times in five, though small ones can be far off."}, "notes": ["The gradients are for atoms at rest. Vzz is the tensor's principal value of largest size. A coupling is the size of eQVzz/h, for the isotope's tabulated quadrupole moment Q (Stone, IAEA, INDC(NDS)-0833, 2021). A site's number counts its element's sites in the structure's order.", "Spin–orbit coupling is left out, which can move the gradients at and beside Yb and I. In our tests it moved some heavy elements' by next to nothing, and Bi's in Bi₂Se₃ by over half.", "The remaining notes are on the crystal's structure and ground state.", "r²SCAN binds trivalent Yb too weakly, by about 0.6 eV for each Yb atom beyond its usual error, and divalent YbCl₂ by 0.4, in our tests against measurement.", "r²SCAN puts ytterbium's filled 4f states too high, so the real gap may be much wider than r²SCAN's.", "The ground state's band edges weren't searched for again with spin–orbit coupling, so its gap with that may be too wide. The ground state's two gaps alone don't show whether spin–orbit coupling has inverted the bands.", "With spin–orbit coupling a gap in r²SCAN+rVV10 is usually too narrow, unless the bands are inverted, so it needn't be nearer the real one than the gap without."], "caution": "Some of these results are doubtful; see the notes after them.", "values": {"sites": {"Rb": {"Vzz_1e21_V_per_m2": -1.02, "asymmetry": 0.69, "isotope": "87Rb", "quadrupole_coupling_size_MHz": 3.31, "highest_NQR_line_MHz": 1.78}, "Yb": {"Vzz_1e21_V_per_m2": -4.27, "asymmetry": 0.9}, "I1": {"Vzz_1e21_V_per_m2": -7.79, "asymmetry": 0.02, "Vzz_axis": "along b", "isotope": "127I", "quadrupole_coupling_size_MHz": 130, "highest_NQR_line_MHz": 38.9}, "I2": {"Vzz_1e21_V_per_m2": -11.0, "asymmetry": 0.42, "Vzz_axis": "at 77° to its shortest bond (to Yb)", "isotope": "127I", "quadrupole_coupling_size_MHz": 182, "highest_NQR_line_MHz": 53.0}, "I3": {"Vzz_1e21_V_per_m2": -2.67, "asymmetry": 0.21, "Vzz_axis": "at 84° to its shortest bond (to Yb)", "isotope": "127I", "quadrupole_coupling_size_MHz": 44.4, "highest_NQR_line_MHz": 13.2}}}, "structure": {"cell": {"a": 10.351, "b": 4.579, "c": 16.996}, "sites": [["Rb", "4c", 0.0688, 0.25, 0.1756], ["Yb", "4c", 0.3359, 0.25, 0.9441], ["I", "4c", 0.2075, 0.25, 0.7837], ["I", "4c", 0.3369, 0.25, 0.5095], ["I", "4c", 0.4748, 0.25, 0.1078]], "relaxed_in": "r²SCAN+rVV10", "starting_structure": "a calculated one from the Materials Project"}, "ground_state": {"method": "r²SCAN+rVV10", "program": "dft", "energy_above_hull_meV_per_atom": 0, "magnetic_order": "none"}, "notes_on_the_results": {"notes": ["By Löwdin's projections, I1's p orbital along the axis of Vzz holds 1.87 electrons, and the two across it 1.84 each on average; I2's p orbital along the axis of Vzz holds 1.85 electrons, and the two across it 1.79 each on average; I3's p orbital along the axis of Vzz holds 1.78 electrons, and the two across it 1.76 each on average. These counts move charge from anions to cations, so they compare only between sites with like neighbours, and to about 0.03 electron. In our tests an imbalance of under 0.2 electron followed the gradient poorly.", "Where the asymmetry is near 1, Vzz's sign and axis say little."]}, "run_times": {"this_property": ["r²SCAN+rVV10 single point with electric field gradients (20 atoms, 48 k-points): 26 s on 16 vCPUs (AMD EPYC).", "r²SCAN+rVV10 single point (20 atoms, 48 k-points): 35 s on 16 vCPUs (AMD EPYC).", "Together these used 16 vCPU-minutes."]}}